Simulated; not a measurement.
{"formula": "BaSn2F6", "space_group": "C2/c", "property": "Seebeck coefficient against doping and temperature", "of": {"carriers": "holes"}, "method": {"name": "Boltzmann equation at a constant relaxation time, on HSE06's bands with spin–orbit coupling, as our own script fitted them to its levels and r²SCAN's", "program": "The DFT code and BoltzTraP2 26.3.1", "known_error": "In our only tests with gaps over 1 eV in r²SCAN, on three oxides and TiCoSb, whose gaps reach 2.2 eV, it fell short of all 14 measured coefficients, typically by a third."}, "notes": ["BoltzTraP2 interpolated the bands from 265 k-points that symmetry leaves distinct, and misses further points near the edges by about 2 meV.", "Each mass is that of one parabolic band with as many holes and the same conductivity or Seebeck coefficient.", "The values without an axis are for grains of all orientations side by side. In so low a symmetry the axes are the conductivity's principal ones, which are found anew at each doping and temperature.", "While one sign of carrier conducts, the coefficient depends on how the relaxation time changes with energy, and not on its length. The second set of values has scattering in proportion to the density of states, which in doped crystals missed measurements by more, nearly always falling short, and sometimes had the wrong sign.", "Doping only moves the Fermi level in the static crystal's bands, which is crude at 10²¹ per cm³. Phonon drag and polarons are left out, and whether the crystal can be so doped or so heated isn't calculated.", "The remaining notes are on the crystal's structure and ground state.", "The gap of a halide in r²SCAN is typically 25 to 35% too narrow, by our tests."], "caution": "Some of these results are doubtful; see the notes after them.", "structure": {"cell": {"a": 11.934, "b": 8.185, "c": 8.412, "beta": 126.37}, "sites": [["Ba", "4e", 0, 0.1396, 0.25], ["Sn", "8f", 0.1615, 0.4064, 0.7434], ["F", "8f", 0.0866, 0.3648, 0.1184], ["F", "8f", 0.14, 0.0066, 0.6082], ["F", "8f", 0.1941, 0.3821, 0.5268]], "relaxed_in": "r²SCAN", "starting_structure": "a calculated one from the Alexandria database"}, "values": {"net_doping_per_cm3": [1e+18, 1e+19, 1e+20, 1e+21], "seebeck_coefficient_microvolt_per_K": {"300 K": [682, 484, 287, 107], "600 K": [749, 551, 353, 158], "900 K": [784, 586, 387, 190]}, "seebeck_coefficient_with_scattering_by_density_of_states_microvolt_per_K": {"300 K": [630, 431, 235, 66], "600 K": [724, 526, 330, 151], "900 K": [784, 586, 389, 203]}, "seebeck_coefficient_by_axis_microvolt_per_K": {"best conducting": {"300 K": [670, 472, 276, 97], "600 K": [743, 545, 347, 155], "900 K": [783, 585, 387, 192]}, "second": {"300 K": [700, 501, 303, 112], "600 K": [764, 566, 368, 170], "900 K": [792, 594, 395, 196]}, "third": {"300 K": [704, 506, 310, 129], "600 K": [751, 552, 354, 154], "900 K": [778, 580, 381, 181]}}, "conductivity_over_relaxation_time_1e18_per_ohm_m_s": {"300 K": [0.0089, 0.089, 0.87, 7.2], "600 K": [0.0063, 0.063, 0.62, 5.4], "900 K": [0.0051, 0.051, 0.5, 4.6]}, "conductivity_over_relaxation_time_by_axis_1e18_per_ohm_m_s": {"best conducting": {"300 K": [0.017, 0.17, 1.6, 12], "600 K": [0.011, 0.11, 1.1, 9.2], "900 K": [0.0088, 0.088, 0.87, 7.8]}, "second": {"300 K": [0.0051, 0.051, 0.51, 4.7], "600 K": [0.004, 0.04, 0.39, 3.6], "900 K": [0.0034, 0.034, 0.33, 3.1]}, "third": {"300 K": [0.0047, 0.047, 0.47, 4.4], "600 K": [0.0039, 0.039, 0.39, 3.4], "900 K": [0.0031, 0.031, 0.31, 2.8]}}, "fermi_level_below_the_valence_band_top_eV": {"300 K": [-0.15, -0.09, -0.03, 0.06], "600 K": [-0.35, -0.23, -0.11, 0.03], "900 K": [-0.57, -0.39, -0.21, -0.01]}, "conductivity_mass_in_electron_masses": {"300 K": [3.2, 3.2, 3.2, 3.9], "600 K": [4.5, 4.5, 4.5, 5.2], "900 K": [5.5, 5.6, 5.6, 6.2]}, "seebeck_mass_in_electron_masses": {"300 K": [4.3, 4.3, 4.3, 3.9], "600 K": [3.6, 3.6, 3.6, 3.3], "900 K": [3.2, 3.2, 3.1, 2.9]}, "highest_power_factor_over_relaxation_time_1e10_W_per_m_K2_s": {"300 K": 10, "600 K": 14, "900 K": 17}, "doping_at_that_power_factor_per_cm3": {"300 K": 4e+20, "600 K": 7e+20, "900 K": 1e+21}, "seebeck_coefficient_at_that_power_factor_microvolt_per_K": {"300 K": 169, "600 K": 186, "900 K": 190}, "gap_of_these_bands_eV": 4.89}, "ground_state": {"method": "r²SCAN", "program": "dft", "energy_above_hull_meV_per_atom": 0, "magnetic_order": "none"}, "notes_on_the_results": {"notes": ["The bands are r²SCAN's, corrected by a fit to HSE06's own levels at 37 k-points. Near the edges the fit misses a point that is left out of it by about 4 meV, on average.", "The bands have a gap of 4.89 eV, against a gap of 4.25 eV in r²SCAN with spin–orbit coupling.", "Within 0.3 eV of their top, the valence bands have maxima at Γ (one valley).", "The highest power factor is sought among the dopings of 10¹⁷ to 10²¹ per cm³ that give the coefficient the carriers' own sign, and leave the Fermi level within 0.5 eV of the gap. At 900 K it is still rising at one of those limits."]}, "run_times": {"this_property": ["r²SCAN+SOC single point with band energies, 6 runs (18 atoms, 36 k-points): from 14 s (bands at 7 k-points) to 61 s (bands at 83 k-points) on 16 vCPUs (AMD EPYC), summing to 4.1 min.", "Gaussian-process model of a hybrid's correction to the bands, 3 runs: 1 to 2 s each on 4 vCPUs (AMD EPYC), summing to 5 s.", "HSE06+SOC single point with band energies, 3 runs (18 atoms, 16 k-points, light settings): from 52 s (bands at 9 k-points) to 72 s (bands at 12 k-points) on 32 vCPUs (AMD EPYC), summing to 3.1 min.", "BoltzTraP2, band interpolation and Boltzmann transport (18 atoms, 9 bands, 265 irreducible k-points): 5 s on 4 vCPUs (AMD EPYC).", "BoltzTraP2, band interpolation and search for valleys (18 atoms, 9 bands, 265 irreducible k-points): 3 s on 4 vCPUs (AMD EPYC).", "Together these used 2.8 vCPU-hours."]}}